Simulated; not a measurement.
{"material": "Hf0.5Zr0.5O2 with Be on 9.38% of the cation sites and compensating vacancies on 4.69% of the O sites, stress-free", "wanted": "its permittivity, stiffness and piezoelectric constants", "series": ["Hf0.5Zr0.5O2 with 3 X on cation sites and 3 anion vacancies, in a cell of 32 formula units, stress-free: the element X changes", "Hf0.5Zr0.5O2 with n Be on cation sites and n anion vacancies, in a cell of 32 formula units, stress-free: the number n changes", "Fluorite oxides with 3 Be on cation sites and 3 anion vacancies, in a cell of 32 formula units, stress-free: the host changes"], "method": "Plane-wave PAW DFT in our DFT code, at 0 K, in a neutral periodic cell of 32 formula units, Zr15Hf14Be3O61, with a smooth cutoff centred at 570 eV (510 in HSE06). Structures were searched with the learned potential PET-MAD, and relaxed on the forces of r²SCAN+rVV10. The cations are in one fixed quasi-random arrangement. Vacancies and guest anions are on the lowest sites that a search of each stress-free phase found. The search for the tetragonal phase leans against forms in which Hf and Zr lose their eighth bond, so such a form can lie lower. The cell's edges are relaxed and its angles held, but for the monoclinic one. Values in r²SCAN, PBEsol, LDA and HSE06 are each relaxed again in that functional, on its own lattice. Gaps are between the last filled and the first empty level on four k-points that include Γ, after a search for lower electronic states. Optical permittivities and Born charges are by perturbation theory, on k-points that our DFT code refines. The ions' harmonic response, the stiffness and the Berry phases are by finite differences on the k-point (¼, ¼, ¼), and in HSE06 on those four points.", "definitions": "Permittivities are relative and at fixed strain, stiffnesses are at fixed field, and piezoelectric constants are the proper ones. All are those of one domain, with no part from moving walls, hopping defects or a change of phase. Axes 1, 2 and 3 are x, y and z, which lie along or near each cell's a, b and c. In the polar phase a is the long axis, and c points along the polarisation as counted from the fluorite structure. The tetragonal phase has a cell like the fluorite's, and its fourfold axis is that of its largest shift, which is usually a. d33f is along c, with the plane across it clamped. A mean is a third of the trace. The effective polar frequency is that at which one vibration with all the Born charges' strength would give the ions' part of the permittivity. The shifts are means along axis 3, for a field or a strain along it, and linearity is tested only there. Coordinations are Hoppe's effective ones.", "known_errors": ["Mean errors of r²SCAN+rVV10 against measurements at room temperature, with marks that were set beforehand: monoclinic and polar fluorites' static permittivity, 17% on 4 values (mark 25%); bulk yttria-stabilised zirconia's static permittivity, 21% on 4 values (mark 20%) and 44% on 1 change with doping, which misses; doped tetragonal and cubic films' static permittivity, 41% on 6 values (mark 25%), which misses; yttria-stabilised zirconia's optical permittivity, 9% on 1 value (mark 10%).", "For HfO2 and its alloys alone, the sizes were off by these amounts: static permittivity −31 to +145% (8 values).", "For ZrO2 and its alloys alone, the sizes were off by these amounts: static permittivity −11 to +27% (6 values); optical permittivity +9% (1 value).", "Laboratories differ by up to about half on these permittivities. Stiffnesses, piezoelectric constants, strained films and uncompensated vacancies weren't checked against measurements.", "Against denser k-meshes, in one or two doped cells, the semilocal permittivities, stiffnesses and e33 moved by 0.2% at most, and the shears' e by under 2%, but the one k-point splits tetragonal HfO2's two equal principal values by up to 6%.", "In 16 polar cells VASP, along our DFT code's patterns of shifts, differed on average by 2.9% in the ions' part of ε33, 3.7% in e33 and 0.6% in C33.", "In 3 doped hafnias, the standard deviation between two or three quasi-random arrangements was 0 to 2% in the monoclinic phase's mean static permittivity, 1 to 5% in the polar one's, 18 to 39% in the tetragonal one's and 7 to 43% in e33.", "In 5 doped zirconias, the standard deviation between two or three quasi-random arrangements was 0 to 1% in the monoclinic phase's mean static permittivity, 1 to 10% in the polar one's, 2 to 7% in the tetragonal one's and 3 to 32% in e33."], "doubts": ["Some of these results are doubtful; see the notes after them."], "phases": {"polar orthorhombic (Pca2₁)": {"mean_static_permittivity": {"r²SCAN+rVV10": 21.5, "r²SCAN": 23.0, "PBEsol": 22.6, "LDA": 21.2, "HSE06": 21.8}, "static_permittivity_11_22_33": {"r²SCAN+rVV10": [20.0, 21.5, 23.0], "r²SCAN": [21.4, 22.9, 24.7], "PBEsol": [21.1, 22.9, 23.9], "LDA": [19.7, 21.5, 22.3], "HSE06": [20.5, 21.6, 23.2]}, "mean_optical_permittivity": {"r²SCAN+rVV10": 4.67, "r²SCAN": 4.65, "PBEsol": 5.07, "LDA": 5.08, "HSE06": 4.34}, "e33_C_per_m2": {"r²SCAN+rVV10": -0.75, "r²SCAN": -0.8, "PBEsol": -0.66, "LDA": -0.81, "HSE06": -0.65}, "e31_C_per_m2": {"r²SCAN+rVV10": -0.96, "r²SCAN": -1.21, "PBEsol": -0.91, "LDA": -0.67, "HSE06": -1.23}, "e32_C_per_m2": {"r²SCAN+rVV10": -0.98, "r²SCAN": -1.11, "PBEsol": -0.88, "LDA": -0.85, "HSE06": -0.97}, "e15_C_per_m2": {"r²SCAN+rVV10": -0.05, "r²SCAN": -0.06, "PBEsol": -0.05, "LDA": 0.0, "HSE06": -0.08}, "e24_C_per_m2": {"r²SCAN+rVV10": 0.44, "r²SCAN": 0.42, "PBEsol": 0.46, "LDA": 0.5, "HSE06": 0.35}, "d33_pm_per_V": {"r²SCAN+rVV10": -0.9, "r²SCAN": -0.8, "PBEsol": -0.8, "LDA": -1.5, "HSE06": -0.4}, "d31_pm_per_V": {"r²SCAN+rVV10": -1.7, "r²SCAN": -2.7, "PBEsol": -1.8, "LDA": -0.6, "HSE06": -3.1}, "d32_pm_per_V": {"r²SCAN+rVV10": -1.8, "r²SCAN": -2.0, "PBEsol": -1.7, "LDA": -1.7, "HSE06": -1.6}, "d15_pm_per_V": {"r²SCAN+rVV10": -0.6, "r²SCAN": -0.9, "PBEsol": -0.6, "LDA": 0.1, "HSE06": -1.1}, "d24_pm_per_V": {"r²SCAN+rVV10": 6.1, "r²SCAN": 5.8, "PBEsol": 6.9, "LDA": 7.1, "HSE06": 4.8}, "d33f_pm_per_V": {"r²SCAN+rVV10": -2.17, "r²SCAN": -2.35, "PBEsol": -1.98, "LDA": -2.34, "HSE06": -1.86}, "C11_C22_C33_GPa": {"r²SCAN+rVV10": [338, 335, 346], "r²SCAN": [322, 331, 343], "PBEsol": [325, 323, 335], "LDA": [353, 340, 350], "HSE06": [317, 338, 354]}, "C23_C13_C12_GPa": {"r²SCAN+rVV10": [121, 118, 138], "r²SCAN": [116, 111, 129], "PBEsol": [118, 116, 133], "LDA": [126, 129, 148], "HSE06": [119, 108, 126]}, "C44_C55_C66_GPa": {"r²SCAN+rVV10": [73, 77, 95], "r²SCAN": [72, 73, 91], "PBEsol": [68, 72, 88], "LDA": [71, 79, 94], "HSE06": [74, 73, 90]}, "Hill_bulk_and_shear_moduli_GPa": {"r²SCAN+rVV10": [197, 90], "r²SCAN": [190, 88], "PBEsol": [191, 85], "LDA": [205, 90], "HSE06": [190, 89]}, "gap_eV": {"r²SCAN+rVV10": 4.32, "r²SCAN": 4.32, "PBEsol": 3.83, "LDA": 3.83, "HSE06": 5.49}, "lattice_constants_A": {"r²SCAN+rVV10": [5.231, 5.005, 5.073], "r²SCAN": [5.246, 5.019, 5.088], "PBEsol": [5.223, 5.003, 5.069], "LDA": [5.178, 4.964, 5.026], "HSE06": [5.236, 5.016, 5.083]}, "what_explains_them_in_r²SCAN+rVV10": {"volume_per_cation_site_A3": 33.21, "density_g_per_cm3": 7.61, "by_element": {"Be": {"coordination": 3.3, "bond_A": 1.628, "bader_charge_e": 1.77, "mean_born_charge_e": 2.07, "shift_against_O_pm_per_MV_per_cm": 0.38, "shift_against_O_pm_per_percent_of_strain": -1.24}, "Hf": {"coordination": 6.5, "bond_A": 2.116, "bader_charge_e": 2.72, "mean_born_charge_e": 5.12, "shift_against_O_pm_per_MV_per_cm": 0.76, "shift_against_O_pm_per_percent_of_strain": -0.4}, "Zr": {"coordination": 6.5, "bond_A": 2.132, "bader_charge_e": 2.68, "mean_born_charge_e": 5.23, "shift_against_O_pm_per_MV_per_cm": 0.8, "shift_against_O_pm_per_percent_of_strain": -0.81}, "O": {"coordination": 3.0, "bond_A": 2.054, "bader_charge_e": -1.37, "mean_born_charge_e": -2.56}}, "largest_shear_stress_that_the_held_shape_leaves_GPa": 2.2, "anions'_mean_polar_shift_A": 0.182, "vacancies'_and_guest_anions'_sites": [{"what": "anion vacancy", "bonded_sites": ["Be", "Zr", "Zr"], "nearest_dopant_A": 2.1, "nearest_vacancy_A": 2.7}, {"what": "anion vacancy", "bonded_sites": ["Be", "Hf", "Zr"], "nearest_dopant_A": 2.0, "nearest_vacancy_A": 5.2}, {"what": "anion vacancy", "bonded_sites": ["Zr", "Zr", "Zr"], "nearest_dopant_A": 4.7, "nearest_vacancy_A": 2.7}], "effective_polar_frequency_per_cm": 313, "ions'_part_of_the_permittivity_33": {"linear": 18.3, "between fields of ±1 MV/cm": 18.4}, "with_the_ions_clamped": {"e33_C_per_m2": 0.39, "C33_GPa": 417}, "ions'_part_of_e33_C_per_m2": {"linear": -1.14, "between strains of ±0.5%": -1.14}}}, "tetragonal (P4₂/nmc)": {"mean_static_permittivity": {"r²SCAN+rVV10": 30.7, "r²SCAN": 32.9, "PBEsol": 33.2, "LDA": 30.1, "HSE06": 32.0}, "static_permittivity's_principal_values": {"r²SCAN+rVV10": [22.9, 31.1, 38.1], "r²SCAN": [23.7, 32.6, 42.3], "PBEsol": [24.0, 33.3, 42.2], "LDA": [22.7, 30.9, 36.6], "HSE06": [23.8, 31.4, 40.8]}, "mean_optical_permittivity": {"r²SCAN+rVV10": 4.69, "r²SCAN": 4.67, "PBEsol": 5.09, "LDA": 5.1, "HSE06": 4.37}, "Hill_bulk_and_shear_moduli_GPa": {"r²SCAN+rVV10": [203, 62]}, "gap_eV": {"r²SCAN+rVV10": 4.28, "r²SCAN": 4.31, "PBEsol": 3.78, "LDA": 3.77, "HSE06": 5.5}, "lattice_constants_A": {"r²SCAN+rVV10": [5.16, 5.056, 5.043], "r²SCAN": [5.176, 5.068, 5.055], "PBEsol": [5.151, 5.05, 5.038], "LDA": [5.103, 5.008, 4.997], "HSE06": [5.164, 5.061, 5.05]}, "share_of_Hf_and_Zr_with_eight_bonds_of_those_that_vacancies_allow": {"r²SCAN+rVV10": 0.72, "r²SCAN": 0.72, "PBEsol": 0.72, "LDA": 0.77, "HSE06": 0.72}, "what_explains_them_in_r²SCAN+rVV10": {"volume_per_cation_site_A3": 32.89, "density_g_per_cm3": 7.684, "by_element": {"Be": {"coordination": 3.5, "bond_A": 1.624, "bader_charge_e": 1.76, "mean_born_charge_e": 2.0, "shift_against_O_pm_per_MV_per_cm": 0.34}, "Hf": {"coordination": 6.5, "bond_A": 2.126, "bader_charge_e": 2.73, "mean_born_charge_e": 5.17, "shift_against_O_pm_per_MV_per_cm": 1.25}, "Zr": {"coordination": 6.5, "bond_A": 2.139, "bader_charge_e": 2.69, "mean_born_charge_e": 5.3, "shift_against_O_pm_per_MV_per_cm": 1.26}, "O": {"coordination": 3.0, "bond_A": 2.062, "bader_charge_e": -1.37, "mean_born_charge_e": -2.59}}, "largest_shear_stress_that_the_held_shape_leaves_GPa": 1.3, "anions'_mean_tetragonal_shift_along_a_b_c_A": [0.24, 0.08, 0.08], "vacancies'_and_guest_anions'_sites": [{"what": "anion vacancy", "bonded_sites": ["Be", "Hf", "Zr", "Zr"], "nearest_dopant_A": 2.1, "nearest_vacancy_A": 3.6}, {"what": "anion vacancy", "bonded_sites": ["Be", "Hf", "Zr", "Zr"], "nearest_dopant_A": 2.1, "nearest_vacancy_A": 3.6}, {"what": "anion vacancy", "bonded_sites": ["Be", "Hf", "Zr", "Zr"], "nearest_dopant_A": 2.1, "nearest_vacancy_A": 6.4}], "effective_polar_frequency_per_cm": 253, "ions'_part_of_the_permittivity_33": {"linear": 29.4, "between fields of ±1 MV/cm": 29.6}}}, "monoclinic (P2₁/c)": {"mean_static_permittivity": {"r²SCAN+rVV10": 17.0, "r²SCAN": 17.4, "PBEsol": 17.9, "LDA": 16.9, "HSE06": 16.8}, "static_permittivity's_principal_values": {"r²SCAN+rVV10": [14.9, 17.5, 18.5], "r²SCAN": [15.4, 17.9, 18.9], "PBEsol": [15.7, 18.5, 19.5], "LDA": [14.8, 17.4, 18.4], "HSE06": [15.0, 17.3, 18.2]}, "mean_optical_permittivity": {"r²SCAN+rVV10": 4.48, "r²SCAN": 4.45, "PBEsol": 4.85, "LDA": 4.86, "HSE06": 4.16}, "Hill_bulk_and_shear_moduli_GPa": {"r²SCAN+rVV10": [178, 85]}, "gap_eV": {"r²SCAN+rVV10": 3.96, "r²SCAN": 4.04, "PBEsol": 3.58, "LDA": 3.5, "HSE06": 5.17}, "lattice_constants_A": {"r²SCAN+rVV10": [5.3, 5.122, 5.162], "r²SCAN": [5.321, 5.142, 5.168], "PBEsol": [5.295, 5.121, 5.159], "LDA": [5.246, 5.076, 5.122], "HSE06": [5.315, 5.144, 5.158]}, "what_explains_them_in_r²SCAN+rVV10": {"angles_deg": [90.0, 90.0, 99.1], "volume_per_cation_site_A3": 34.59, "density_g_per_cm3": 7.307, "by_element": {"Be": {"coordination": 3.0, "bond_A": 1.553, "bader_charge_e": 1.76, "mean_born_charge_e": 2.02, "shift_against_O_pm_per_MV_per_cm": 0.3}, "Hf": {"coordination": 6.4, "bond_A": 2.111, "bader_charge_e": 2.71, "mean_born_charge_e": 5.06, "shift_against_O_pm_per_MV_per_cm": 0.5}, "Zr": {"coordination": 6.6, "bond_A": 2.137, "bader_charge_e": 2.68, "mean_born_charge_e": 5.17, "shift_against_O_pm_per_MV_per_cm": 0.53}, "O": {"coordination": 3.0, "bond_A": 2.044, "bader_charge_e": -1.37, "mean_born_charge_e": -2.53}}, "largest_shear_stress_that_the_held_shape_leaves_GPa": 0.2, "vacancies'_and_guest_anions'_sites": [{"what": "anion vacancy", "bonded_sites": ["Be", "Hf", "Zr"], "nearest_dopant_A": 2.0, "nearest_vacancy_A": 2.8}, {"what": "anion vacancy", "bonded_sites": ["Be", "Be", "Hf", "Hf"], "nearest_dopant_A": 2.1, "nearest_vacancy_A": 5.4}, {"what": "anion vacancy", "bonded_sites": ["Be", "Hf", "Zr"], "nearest_dopant_A": 2.1, "nearest_vacancy_A": 2.8}], "effective_polar_frequency_per_cm": 356, "ions'_part_of_the_permittivity_33": {"linear": 12.9, "between fields of ±1 MV/cm": 13.0}}}}, "changes": {"from": "Hf0.5Zr0.5O2, stress-free", "the polar phase's mean static permittivity": {"r²SCAN+rVV10": -1.4, "r²SCAN": -0.6, "PBEsol": -1.6, "LDA": -1.5, "HSE06": -0.9, "methods_agree_on_the_sign": "yes"}, "the polar phase's e33, in C/m²": {"r²SCAN+rVV10": 0.77, "r²SCAN": 0.57, "PBEsol": 0.78, "LDA": 0.8, "HSE06": 0.7, "methods_agree_on_the_sign": "yes"}, "the polar phase's d33 with its plane clamped, in pm/V": {"r²SCAN+rVV10": 1.71, "r²SCAN": 1.13, "PBEsol": 1.84, "LDA": 1.82, "HSE06": 1.46, "methods_agree_on_the_sign": "yes"}, "the tetragonal phase's mean static permittivity": {"r²SCAN+rVV10": -29.5, "r²SCAN": -44.4, "PBEsol": -30.2, "LDA": -16.1, "HSE06": -30.9, "methods_agree_on_the_sign": "yes"}, "the monoclinic phase's mean static permittivity": {"r²SCAN+rVV10": -1.5, "r²SCAN": -1.4, "PBEsol": -1.5, "LDA": -1.6, "HSE06": -1.3, "methods_agree_on_the_sign": "yes"}}, "r²SCAN+rVV10_structure_of_the_polar_phase": {"cell_A": [[10.462, 0.0, 0.0], [0.0, 10.01, 0.0], [0.0, 0.0, 10.147]], "fractional_positions": {"Be": "0.0420 0.0348 0.9371; 0.8123 0.4863 0.6994; 0.4474 0.5829 0.4880", "Hf": "0.9766 0.9874 0.5104; 0.0145 0.7616 0.2489; 0.9925 0.4919 0.4967; 0.0118 0.2516 0.7553; 0.7324 0.7478 0.5015; 0.7434 0.2765 0.5351; 0.4951 0.7430 0.7274; 0.5129 0.7531 0.2489; 0.4791 0.4841 0.0086; 0.5082 0.2693 0.7419; 0.2756 0.9876 0.2449; 0.2284 0.7557 0.0052; 0.2220 0.7636 0.5018; 0.2300 0.2523 0.0057", "Zr": "0.0079 0.7489 0.7640; 0.9724 0.4792 0.9960; 0.0162 0.2453 0.2527; 0.7677 0.9732 0.7660; 0.7613 0.9745 0.2541; 0.7403 0.7505 0.0175; 0.7664 0.4815 0.2662; 0.7304 0.2585 0.0135; 0.4925 0.9729 0.9781; 0.4844 0.9939 0.5057; 0.5115 0.2728 0.2701; 0.2612 0.9878 0.7516; 0.2650 0.4857 0.7494; 0.2617 0.4869 0.2560; 0.2367 0.2589 0.5026", "O": "0.8566 0.8288 0.8756; 0.8779 0.8470 0.6310; 0.8688 0.8468 0.3861; 0.8694 0.8544 0.1370; 0.9041 0.5721 0.8099; 0.8135 0.5782 0.5630; 0.9343 0.5862 0.3183; 0.8089 0.5738 0.0724; 0.8712 0.3191 0.8902; 0.9000 0.3666 0.6352; 0.8739 0.3465 0.3891; 0.8791 0.3453 0.1369; 0.9389 0.0724 0.8253; 0.8163 0.0944 0.5939; 0.9134 0.0881 0.3280; 0.6127 0.8278 0.8669; 0.6285 0.8863 0.6276; 0.6182 0.8957 0.3752; 0.6297 0.8941 0.1184; 0.5618 0.6515 0.5594; 0.6848 0.6616 0.3155; 0.5655 0.6521 0.0752; 0.5891 0.3419 0.9108; 0.6716 0.3833 0.6817; 0.6344 0.3674 0.3903; 0.6231 0.3985 0.1400; 0.6758 0.0842 0.9145; 0.5751 0.1636 0.5738; 0.6764 0.1502 0.1882; 0.3635 0.8496 0.8712; 0.3737 0.8562 0.6218; 0.3656 0.8548 0.3741; 0.3895 0.8500 0.1189; 0.4496 0.5771 0.8243; 0.3254 0.6035 0.5779; 0.4305 0.5923 0.3332; 0.3136 0.5864 0.0772; 0.3539 0.3543 0.8808; 0.3750 0.3485 0.6325; 0.3600 0.3531 0.3761; 0.3815 0.3482 0.1310; 0.4434 0.0837 0.8073; 0.3155 0.0861 0.5692; 0.4460 0.0910 0.3261; 0.3442 0.0911 0.0662; 0.1149 0.9004 0.8897; 0.1240 0.8928 0.6344; 0.1112 0.8970 0.3834; 0.1495 0.8742 0.1442; 0.1798 0.6574 0.8245; 0.0658 0.6580 0.5790; 0.1755 0.6536 0.3322; 0.0568 0.6554 0.0652; 0.1117 0.3900 0.8731; 0.1365 0.3950 0.6231; 0.1157 0.3866 0.3738; 0.1290 0.3843 0.1254; 0.1811 0.1535 0.8267; 0.0654 0.1567 0.5711; 0.1852 0.1522 0.3116; 0.0656 0.1377 0.0581"}}, "notes_on_the_results": {"doubts": ["In every method the tetragonal cell has distorted with the cell's own period, and only 72 to 77% of the Hf and Zr that could have eight bonds keep them. That can halve its permittivity."]}, "run_times": ["one phase's search with PET-MAD, and its r²SCAN+rVV10 relaxations in our DFT code, 6 runs (93 atoms): 1,010 to 6,427 s each on 8 vCPUs (AMD EPYC).", "r²SCAN+rVV10 relaxations and responses to fields and strains, for 3 phases, in our DFT code (93 atoms): 3,812 s on 16 vCPUs (AMD EPYC).", "the phases relaxed again in r²SCAN, in our DFT code, with steps from PET-MAD (93 atoms): 214 s on 8 vCPUs (AMD EPYC).", "r²SCAN relaxations and responses to fields and strains, for 3 phases, in our DFT code (93 atoms): 2,333 s on 16 vCPUs (AMD EPYC).", "the phases relaxed again in PBEsol, in our DFT code, with steps from PET-MAD (93 atoms): 168 s on 8 vCPUs (AMD EPYC).", "PBEsol relaxations and responses to fields and strains, for 3 phases, in our DFT code (93 atoms): 915 s on 16 vCPUs (AMD EPYC).", "the phases relaxed again in LDA, in our DFT code, with steps from PET-MAD (93 atoms): 240 s on 8 vCPUs (AMD EPYC).", "LDA relaxations and responses to fields and strains, for 3 phases, in our DFT code (93 atoms): 1,305 s on 16 vCPUs (AMD EPYC).", "HSE06 relaxations and responses to fields and strains, for 3 phases, in our DFT code (93 atoms): 425 s on one H200."]}